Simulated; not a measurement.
{"formula": "Sc6Cu2Al", "space_group": "Immm", "property": "orbital make-up of the electronic states", "method": {"name": "r²SCAN, with Löwdin's projections of the states", "program": "our DFT code", "known_error": "In our tests on 61 crystals, our DFT code and VASP agreed within 0.05 eV on a centre and 1 point on a share nine times in ten, but another choice of orbitals often changes a share by 10 to 60% of itself, and typically moves a centre by 0.1 eV, or by 0.3 for an early metal's d and 0.7 for a metal's p."}, "notes": ["Our DFT code projects the states on free atoms' orbitals, made orthogonal by Löwdin's method, and our own script averages over energy, so counts and shares are approximate.", "A shell's centre is the mean energy of the middle 80% of its filled states, over all its element's atoms, and its marks are the means around their 10% and 90% points. Its count includes its share of the bonds, so a formally empty shell has one too.", "Energies are from the Fermi level, and states are counted down to −12 eV, or −17 for Sc 3d and Al 3p. A shell may have gaps between its marks, so its centre is a mean and needn't be a level. Weight in a distant band can pull a mark far out, and the centre too.", "Densities of states are of both spins, and are converged to about 5%, except beside narrow peaks and in dips. Those at the Fermi level are averaged over about 0.1 eV, so beside a steep edge they take in its tail.", "The rest of the states lies in shells that aren't named, such as most elements' outer s, or in no orbital, as between the atoms. Most metals' empty p shells aren't projected on, so their neighbours' counts and shares take in part of that weight.", "The d shell of Sc is wide enough to take in part of the neighbours' states, so its weight in the filled states and at the Fermi level can be too high."], "caution": "The crystal's structure or ground state is in some doubt; see the notes after the results.", "structure": {"cell": {"a": 8.839, "b": 8.983, "c": 9.316}, "sites": [["Sc", "8l", 0, 0.2132, 0.1796], ["Sc", "8m", 0.2947, 0, 0.2371], ["Sc", "8n", 0.3161, 0.2806, 0], ["Cu", "4e", 0.1414, 0, 0], ["Cu", "4i", 0, 0, 0.3719], ["Al", "2b", 0, 0.5, 0.5], ["Al", "2d", 0.5, 0, 0.5]], "relaxed_in": "r²SCAN", "starting_structure": "a calculated one from the Alexandria database"}, "values": {"filled_shells": {"Sc 3d": {"electrons_per_atom": 1.8, "centre_eV": -1.3, "lower_mark_eV": -3.7, "upper_mark_eV": -0.2}, "Cu 3d": {"electrons_per_atom": 9.6, "centre_eV": -3.69, "lower_mark_eV": -4.1, "upper_mark_eV": -3.1}, "Al 3p": {"electrons_per_atom": 2.9, "centre_eV": -1.99, "lower_mark_eV": -3.9, "upper_mark_eV": -0.7}}, "states_at_the_fermi_level_per_eV_per_atom": 0.8, "mean_states_per_eV_per_atom_in_ranges_from_the_fermi_level": {"−1.5 to 0 eV": 0.84, "−0.3 to 0 eV": 0.79, "0 to 0.3 eV": 1.0, "0 to 1.5 eV": 1.28}, "shares_at_the_fermi_level_percent": {"Sc 3d": 75, "Al 3p": 5, "Cu 3d": 4, "the rest": 17}, "states_at_the_fermi_level_per_eV_per_atom_of_its_element": {"Sc 3d": 0.9, "Cu 3d": 0.13, "Al 3p": 0.33}}, "ground_state": {"method": "r²SCAN", "program": "our DFT code", "energy_above_hull_meV_per_atom": 31, "magnetic_order": "ferromagnetic", "kind_of_order_is_decided_in_this_method": false}, "notes_on_the_results": {"notes": ["Within 1.5 eV of the Fermi level the density of states, per eV and atom and averaged over about 0.1 eV, is highest (1.60) at +1.15 eV. Within 1.5 eV of the Fermi level it is lowest (0.42) at the lower end of that range.", "The remaining notes are on the crystal's structure and ground state.", "The magnetic order is undecided, since the lowest states are too close to rank with confidence. DFT often gives a metal weak moments that the real one lacks, so this one's may not be real."]}, "run_times": {"this_property": ["Our DFT code, r²SCAN single point with density of states (18 atoms, 6×6×6 k-mesh, 11×11×11 k-mesh for the density of states, spin-polarised): 3.0 min on 16 vCPUs (AMD EPYC)."]}}